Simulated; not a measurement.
{"formula": "RbInMo2O8", "space_group": "P-3m1", "property": "lattice thermal conductivity", "of": {"temperature_K": 300}, "method": {"name": "harmonic phonons by finite displacements in r²SCAN", "program": "Our DFT code for the forces and phonopy 4.13 for the interpolation, with our own scripts for the force constants and sums", "known_error": "In our tests of r²SCAN, 11 of 136 crystals with a measured structure had an imaginary mode, and in 7 crystals whose lowest mode was at 20i to 73i cm⁻¹, VASP's lay within 9 cm⁻¹ of it."}, "notes": ["The remaining notes are on the crystal's structure and ground state.", "A real form can lie above another if it is made at high pressure or temperature. DFT can also misrank two forms, as r²SCAN puts rutile above anatase, and hcp Co above bcc.", "In a wide-gap oxide of Ti, V, Nb, Ta, Mo or W, the gap in r²SCAN is typically 0 to 15% below the measured edge of absorption, by our tests."], "caution": "Some of these results are doubtful; see the notes after them.", "values": {"conductivity_W_per_m_K": null}, "structure": {"cell": {"a": 5.855, "c": 7.593}, "sites": [["Rb", "1a", 0, 0, 0], ["In", "1b", 0, 0, 0.5], ["Mo", "2d", "1/3", "2/3", 0.2559], ["O", "2d", "1/3", "2/3", 0.0294], ["O", "6i", 0.1667, 0.8333, 0.3292]], "relaxed_in": "r²SCAN", "starting_structure": "a calculated one from the Materials Project"}, "ground_state": {"method": "r²SCAN", "program": "our DFT code", "energy_above_hull_meV_per_atom": 7, "magnetic_order": "none"}, "notes_on_the_results": {"notes": ["No conductivity was calculated, since the Boltzmann equation needs every phonon to be real.", "There are imaginary modes at 3 of the 4 wavevectors that were calculated. The lowest calculated mode is 23i cm⁻¹ at L. It has 45% of its kinetic energy on O, 45% on Rb and 11% on Mo, and moves the atoms mostly perpendicular to c. O moves furthest. So the crystal would probably distort at 0 K, unless zero-point motion prevents it. Heat can make such a structure stable, which harmonic phonons can't show.", "The remaining notes are on the crystal's structure and ground state.", "The crystal lies 7 meV per atom above another structure of this formula, a measured one (COD 1526668) in space group Pnma."]}, "run_times": {"this_property": ["Our DFT code, r²SCAN single point, 13 runs (12 atoms, 4×4×4 k-mesh): 8 to 17 s each on 4 vCPUs (AMD EPYC), summing to 3.1 min.", "Our DFT code, r²SCAN single point, 29 runs (24 atoms, 32 k-points): 6 to 15 s each on 16 vCPUs (AMD EPYC), summing to 5.5 min.", "Our DFT code, r²SCAN DFPT permittivity and Born charges with their ground state (12 atoms, 48 k-points, further k-points of its own for the field's response): 7 s on 16 vCPUs (AMD EPYC).", "phonopy, phonon spectrum and thermal properties from given force constants (12 atoms): 3 s on 4 vCPUs (AMD EPYC).", "phonopy, phonon density of states from given force constants (12 atoms): 2 s on 4 vCPUs (AMD EPYC).", "Together these used 1.7 vCPU-hours."]}}